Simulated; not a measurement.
{"material": "amorphous Zn₆₄Al₃₆ oxide", "family": "amorphous oxide semiconductors", "design": {"base": "Zn", "second": "Al", "second_percent": 36, "third": null, "third_percent": 0, "fourth": null, "fourth_percent": 0}, "nominal_atomic_percent": {"Al": 16.51, "O": 54.13, "Zn": 29.36}, "method": "One cell of this glass, which learned potentials quenched from the melt and DFT then relaxed. One cell's values scatter about the glass's. Springs kept the hot anions from pairing. So fast a quench leaves more disorder than a real glass has, and the composition may really crystallise or unmix. VASP then calculated the cells in r²SCAN+rVV10 at one k-point, without spin. A cell counts as relaxed if no force is over 0.15 eV/Å. A learned potential proposes how the ions follow a strain or a field, and directions in which it slides are pinned. That can leave one cell's modulus a fifth too high. The moduli are Voigt's averages, an upper bound. Neighbours are counted within 1.32 times the cation's usual distance to its three nearest anions, and their means are over the cations. The mean bond length averages each kind of bond's median. The formation energy is from the elements' crystals and molecules, whose runs had their own cutoff and k-meshes, with no correction. The electrons' responses are plain r²SCAN's. The spectrum is of independent electrons on a finer mesh, with the empty bands raised by HSE06's shift. Tauc's line is fitted where α is 30,000 to 200,000 per cm, and no gap is given where it ends well below the cells' lowest transitions. The index is at 633 nm, from ε∞ in a finite field, with that spectrum's dispersion.", "check_against_measurements": {"summary": "Against measurements on dense films and bulk glasses of oxides and oxynitrides, this method's mean error, and its root-mean-square error in a change, were: density 1% low and 5% (45 cases); Young's modulus 18% low and 21% (29 cases); index 1% high and 3% (34 cases); dielectric constant κ 3% low and 37% (76 cases); Tauc gap 13% low and 23% (31 cases, and 1 with no value). Over amorphous materials of all sorts, they were 1% high and 2% for 50 bond lengths, and 1% high and 13% for 53 coordination numbers. No formation energy or thermal conductivity was compared.", "properties": {"density": {"bar": "met", "least_change_taken_as_resolved": "12%"}, "Young's modulus": {"bar": "missed, with an error in a change of 21% (23% among films), against a bar of 11% and 64% for predicting no change", "least_change_taken_as_resolved": "26%"}, "refractive index": {"bar": "missed, with an error in a change of 4.1% among films, against a bar of 3.5% and 19% for predicting no change", "least_change_taken_as_resolved": "7%"}, "dielectric constant κ": {"bar": "missed, with an error in a change of 37% (45% among films), against a bar of 15% and 90% for predicting no change", "least_change_taken_as_resolved": "57%"}, "mean bond length": {"bar": "missed, with an error in a change of 2.7% among films, against a bar of 2% and 22% for predicting no change", "least_change_taken_as_resolved": "4%"}, "mean coordination number": {"bar": "missed, with an error in a change of 13% (15% among films), against a bar of 10% and 69% for predicting no change", "least_change_taken_as_resolved": "17%"}}}, "atoms_in_the_cell": {"Al": 16, "O": 53, "Zn": 29}, "density_g_per_cm3": 4.446, "youngs_modulus_gpa": 97.476, "mean_coordination": 4.111, "mean_bond_length_angstrom": 1.907, "formation_energy_ev_per_atom": -2.206, "static_dielectric_constant": 11.518, "refractive_index": 1.835, "bulk_modulus_gpa": 80.297, "shear_modulus_gpa": 37.558, "electronic_dielectric_constant": 3.265, "hse06_gap_between_levels_at_gamma_ev": 3.284, "failures": [], "structure_from_the_learned_potential": {"cubic_cell_side_angstrom": 10.609, "positions_angstrom": {"Al": [[0.893, 8.504, 3.406], [3.777, 5.781, 9.682], [1.214, 1.152, 7.117], [10.499, 2.901, 5.329], [9.094, 10.217, 7.703], [0.269, 2.042, 10.058], [8.764, 10.571, 0.34], [0.941, 4.949, 0.09], [8.475, 2.595, 7.633], [6.634, 0.554, 2.581], [2.736, 6.081, 4.107], [4.381, 1.655, 6.948], [7.031, 6.247, 3.163], [3.038, 0.905, 9.515], [6.237, 3.476, 2.088], [4.319, 8.698, 9.047]], "O": [[4.243, 6.288, 5.1], [8.314, 10.42, 9.251], [0.773, 3.262, 0.631], [6.668, 7.021, 1.619], [4.694, 7.96, 7.506], [8.175, 9.244, 6.533], [9.927, 8.96, 4.082], [0.072, 3.661, 3.791], [4.262, 1.911, 8.749], [7.599, 0.907, 1.183], [1.989, 5.273, 5.71], [5.479, 9.862, 2.235], [1.052, 8.62, 1.601], [0.515, 5.082, 9.021], [7.123, 7.69, 4.234], [8.183, 5.65, 9.302], [3.302, 5.111, 8.183], [1.534, 1.624, 8.893], [5.675, 9.442, 9.825], [4.388, 3.048, 5.898], [8.592, 1.074, 6.847], [4.92, 9.201, 5.088], [5.785, 2.019, 2.959], [1.239, 2.877, 6.526], [0.237, 1.128, 5.188], [2.941, 0.854, 0.657], [2.741, 4.521, 3.251], [3.659, 7.484, 10.106], [2.61, 1.938, 3.407], [0.228, 10.342, 7.534], [10.588, 5.975, 1.15], [1.062, 6.819, 3.863], [2.863, 0.678, 6.468], [8.623, 8.966, 1.136], [10.412, 8.071, 9.292], [9.526, 2.593, 9.099], [9.605, 6.506, 6.523], [6.638, 5.619, 6.252], [7.011, 3.193, 8.465], [3.558, 7.027, 2.669], [7.61, 10.609, 3.965], [2.969, 9.848, 8.926], [9.136, 3.534, 6.27], [7.523, 4.094, 1.1], [10.438, 0.593, 0.376], [1.99, 8.007, 6.763], [2.31, 9.396, 3.915], [4.779, 3.402, 1.012], [5.464, 5.268, 9.699], [8.572, 5.62, 3.709], [2.659, 5.354, 0.403], [5.895, 4.84, 3.236], [5.737, 0.566, 7.008]], "Zn": [[3.995, 1.766, 2.038], [1.249, 8.867, 8.364], [9.771, 6.424, 8.511], [2.529, 7.398, 1.079], [10.307, 5.411, 2.985], [2.725, 3.418, 4.959], [1.45, 10.392, 1.06], [6.547, 10.163, 5.6], [5.328, 3.252, 9.677], [4.252, 8.799, 3.316], [7.022, 5.867, 0.21], [1.606, 4.432, 7.599], [8.204, 8.906, 3.022], [4.028, 5.054, 1.934], [5.302, 4.583, 5.212], [1.996, 0.54, 4.487], [10.063, 7.756, 0.53], [1.396, 3.144, 2.477], [6.687, 5.204, 8.089], [9.232, 0.115, 5.057], [8.438, 5.166, 5.583], [8.756, 7.825, 5.415], [6.489, 0.085, 8.662], [8.369, 3.737, 10.082], [3.389, 6.506, 6.887], [3.402, 9.28, 6.258], [0.754, 6.773, 5.898], [6.326, 8.774, 0.862], [5.729, 7.477, 5.77]]}}, "structure_relaxed_by_dft": {"cubic_cell_side_angstrom": 10.585, "positions_angstrom": {"Al": [[0.879, 8.495, 3.411], [3.774, 5.765, 9.652], [1.187, 1.139, 7.076], [10.479, 2.899, 5.296], [9.07, 10.093, 7.741], [0.251, 2.04, 10.016], [8.729, 0.005, 0.378], [0.951, 4.957, 0.072], [8.426, 2.522, 7.583], [6.623, 0.575, 2.634], [2.742, 6.069, 4.077], [4.358, 1.664, 6.934], [7.012, 6.247, 3.153], [3.021, 0.897, 9.493], [6.268, 3.456, 2.086], [4.308, 8.671, 9.031]], "O": [[4.24, 6.291, 5.071], [8.29, 10.439, 9.271], [0.753, 3.274, 0.597], [6.647, 7.025, 1.617], [4.712, 7.905, 7.513], [8.049, 9.101, 6.672], [9.9, 8.941, 4.122], [0.086, 3.661, 3.762], [4.229, 1.914, 8.728], [7.575, 0.952, 1.233], [2.002, 5.25, 5.679], [5.466, 9.876, 2.255], [1.025, 8.627, 1.608], [0.549, 5.151, 8.982], [7.109, 7.674, 4.233], [8.17, 5.626, 9.274], [3.333, 5.057, 8.157], [1.508, 1.586, 8.862], [5.645, 9.438, 9.821], [4.376, 3.04, 5.865], [8.569, 0.973, 6.83], [4.913, 9.195, 5.097], [5.792, 2.044, 3.022], [1.211, 2.877, 6.519], [0.266, 1.137, 5.164], [2.941, 0.858, 0.658], [2.752, 4.515, 3.213], [3.6, 7.468, 10.067], [2.607, 1.934, 3.367], [0.216, 10.288, 7.471], [0.015, 6.013, 1.125], [1.066, 6.808, 3.845], [2.849, 0.685, 6.444], [8.585, 8.979, 1.156], [10.283, 8.148, 9.215], [9.504, 2.585, 9.029], [9.594, 6.444, 6.48], [6.629, 5.598, 6.225], [6.98, 3.156, 8.428], [3.556, 7.021, 2.647], [7.606, 10.58, 3.998], [2.964, 9.822, 8.888], [9.058, 3.446, 6.195], [7.548, 4.088, 1.097], [10.402, 0.623, 0.409], [2.0, 7.963, 6.765], [2.311, 9.356, 3.926], [4.816, 3.367, 1.008], [5.463, 5.27, 9.693], [8.553, 5.606, 3.67], [2.673, 5.315, 0.397], [5.888, 4.838, 3.208], [5.716, 0.584, 7.007]], "Zn": [[4.022, 1.756, 2.036], [1.253, 8.846, 8.353], [9.728, 6.436, 8.467], [2.489, 7.373, 1.081], [10.298, 5.415, 2.963], [2.72, 3.407, 4.918], [1.442, 10.403, 1.097], [6.549, 10.133, 5.64], [5.309, 3.241, 9.649], [4.26, 8.773, 3.325], [7.029, 5.865, 0.217], [1.617, 4.418, 7.577], [8.191, 8.885, 3.043], [4.064, 5.048, 1.913], [5.289, 4.569, 5.178], [2.033, 0.539, 4.47], [10.018, 7.78, 0.497], [1.403, 3.142, 2.431], [6.662, 5.191, 8.065], [9.239, 0.145, 5.048], [8.417, 5.113, 5.537], [8.71, 7.804, 5.458], [6.48, 0.082, 8.644], [8.35, 3.716, 10.037], [3.402, 6.47, 6.868], [3.384, 9.259, 6.247], [0.762, 6.754, 5.876], [6.313, 8.781, 0.878], [5.73, 7.468, 5.781]]}}, "run_times": ["melt and quench on the learned potential PET-MAD-S 1.6 (with VASP's single points, to correct its pressure), 6 runs (96 to 98 atoms): 1,553 to 3,204 s each on 16 vCPUs (AMD EPYC, Intel Xeon).", "r²SCAN+rVV10 relaxation in VASP, 6 runs (96 to 98 atoms): 612 to 2,381 s each on 16 vCPUs (AMD EPYC, Intel Xeon).", "r²SCAN response to a field in VASP, 4 runs (96 to 98 atoms): 1,398 to 2,288 s each on 16 vCPUs (AMD EPYC).", "r²SCAN+rVV10 force constants in VASP, 4 runs (96 to 98 atoms): 1,053 to 1,606 s each on 16 vCPUs (AMD EPYC).", "r²SCAN+rVV10 elastic constants in VASP, 6 runs (96 to 98 atoms): 1,894 to 4,819 s each on 16 vCPUs (AMD EPYC, Intel Xeon).", "HSE06 levels in VASP, 4 runs (96 to 98 atoms): 170 to 257 s each on 16 vCPUs (AMD EPYC, Intel Xeon).", "r²SCAN optical spectrum in VASP, 4 runs (96 to 98 atoms): 1,262 to 2,691 s each on 16 vCPUs (AMD EPYC)."]}